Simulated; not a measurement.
{"material": "amorphous SiO₂/largely crystalline HfO₂ with an oxide layer of 50% C and 50% Ca", "family": "dipole layers between amorphous silica and largely crystalline hafnia", "design": {"dopant": "C", "codopant": "Ca", "share": 50}, "added_cations_1e14_per_cm2": {"C": 3.63, "Ca": 3.63}, "method": "Learned potentials made this structure. NEP89 quenched the two films, and PET-MAD relaxed them, and then, with every mass set to 25 u, melted the middle of the stack at 5000 K, held it at 3200 K for 4.5 ps, cooled it to 1400 K in 9 ps and then to 100 K, and relaxed it. r²SCAN at 500 eV (PAW, Γ point, dipole correction) then relaxed it for up to 12 steps, towards 0.12 eV/Å. Atoms tagged 0 stayed where the potentials put them, and those tagged 2 moved as one body. The undoped stacks' and crystalline oxides' values were calculated beforehand in the DFT code, with the same PAW files. A threshold shift is the vacuum step of a blank, which is the same stack with a layer of HfO₂, less this stack's. In trials with C alone, no chain of bonds joined the silica to the hafnia in 12 of 16 cells. The shift of such a cell is that of two separate faces with the oxide between them, and not of a bonded gate stack. About half of the carbon was free CO₂.", "check_against_measurements": "This method missed its check: for six elements, differences between mean shifts were 0.32 V off, where 0.25 was allowed and predicting no change gives 0.44. That supports a large change's direction, and not its size. The other quantities are unchecked. No measured shift was compared for C. No measured shift was compared for Ca.", "limits": "There is no silicon channel, gate metal or fixed charge, and the layer was put at the interface by hand. The potentials have no explicit long-range electrostatics. PET-MAD's energies favour large dipoles more than r²SCAN's do, so it probably exaggerates differences between layers. The slab's free faces can set its gap. The melt's height is fixed by an assumed volume for each oxide, which the added thickness mostly repeats.", "note": "This is one small glass. Its step scatters from glass to glass by 0.6 to 1.2 V, depending on the layer, so only the mean of many is a prediction. A state's shares are as the DFT code divides it among the atoms, and another division would give other shares.", "zero_of_the_shifts": "The blank only adds HfO₂ to HfO₂, which should shift nothing, yet its vacuum step lies 0.26 ± 0.05 V from that of the stack with no layer, for an unknown cause. So the zero of these shifts is unsure by about that much, and those from the blank were mostly more negative than the measured ones.", "threshold_shift_of_all_cells_V": {"mean": -0.777, "standard_error": 0.092, "cells": 124, "mean_from_the_stack_with_no_layer": -0.517}, "r2SCAN": {"vacuum_step_hafnia_less_silica_eV": -0.435, "slab_gap_eV": 4.245, "highest_filled_state_shares": {"Si": 0.0, "O": 0.93, "Hf": 0.04, "C": 0.0, "Ca": 0.02}, "lowest_empty_state_shares": {"Si": 0.02, "O": 0.55, "Hf": 0.41, "C": 0.02, "Ca": 0.01}, "threshold_shift_V": -1.418, "largest_force_left_eV_per_angstrom": 0.367, "dopants": {"C": {"effective_coordination_number": 2.48, "oxygen_bond_angstrom": 1.224, "share_of_its_oxygens_on_Si": 0.1, "share_of_its_oxygens_on_Hf": 0.4}, "Ca": {"effective_coordination_number": 4.5, "oxygen_bond_angstrom": 2.325, "share_of_its_oxygens_on_Si": 0.29, "share_of_its_oxygens_on_Hf": 0.53}}, "Si_O_Si_bridges": 46, "oxygens_on_one_Si": 4, "O_O_bonds": 0}, "structure_from_the_learned_potentials": {"cell_angstrom": [10.5, 10.5, 29.0], "elements": "Si Si Si O O O O O Si O O O O O O O O O Si O Si O O O Si O O O O O Si O Si O O Si Si O Si Si Si O O O Si O O O Si O O Si O Si Si O O O O O O O O Si O O O Si Si O Si Si Hf O O Hf Hf O Hf O O O O O O Hf O Hf O Hf Hf O O Hf Hf O O O O Hf O O Hf O O O O Hf Hf Hf O Hf O O O O O Hf O O O O O Hf O Hf Hf O Hf O O O Hf O Hf O O O O O Hf O O O C Ca O Ca O O O C O Ca O O O C O O O C Ca O", "tags": "10100011001001011011010010101011010110001111011001101101000110010101100012212221222112122222121212221112112111221111212111212122111122222121112111111111111111111111", "positions_angstrom": [[4.709, 8.405, 10.964], [5.356, 6.507, 5.66], [5.556, 1.606, 8.985], [4.18, 5.397, 5.499], [1.628, 4.806, 5.427], [1.114, 8.47, 7.594], [4.868, 2.544, 10.107], [3.168, 2.855, 11.959], [8.049, 5.33, 5.872], [6.78, 2.412, 8.324], [4.249, 6.552, 14.965], [6.089, 2.103, 5.808], [2.906, 4.525, 7.723], [4.786, 0.837, 12.13], [0.042, 10.028, 5.795], [1.694, 3.184, 9.654], [4.18, 7.171, 11.759], [6.75, 5.894, 5.066], [2.789, 5.634, 8.914], [5.938, 9.148, 11.806], [1.043, 8.726, 6.002], [5.47, 7.992, 9.577], [2.514, 9.02, 5.442], [9.442, 9.755, 8.128], [0.706, 1.902, 9.302], [4.476, 9.098, 7.346], [1.758, 9.594, 12.41], [7.927, 3.803, 6.38], [3.49, 9.438, 10.483], [8.487, 1.21, 6.577], [9.163, 3.895, 10.449], [1.518, 0.794, 10.193], [0.017, 8.71, 8.752], [10.04, 4.94, 11.342], [3.513, 2.834, 5.786], [1.95, 9.84, 10.81], [7.318, 2.768, 12.664], [0.571, 7.324, 5.341], [4.574, 1.642, 6.159], [4.758, 7.742, 8.18], [4.66, 2.36, 11.699], [7.893, 3.512, 11.332], [6.159, 0.378, 9.874], [5.677, 3.292, 12.567], [0.358, 5.767, 5.78], [9.83, 2.47, 9.965], [0.823, 8.942, 10.098], [5.62, 6.753, 7.242], [9.351, 6.058, 8.306], [1.396, 5.996, 9.74], [8.821, 4.799, 9.164], [4.083, 9.208, 5.765], [3.627, 4.851, 10.108], [0.855, 5.869, 11.289], [9.804, 0.37, 6.999], [9.612, 7.402, 9.124], [4.896, 7.964, 5.041], [0.142, 5.61, 7.401], [4.504, 1.344, 7.764], [7.296, 1.143, 12.232], [1.954, 4.878, 11.982], [0.369, 1.413, 7.704], [4.37, 0.25, 5.341], [2.56, 3.848, 10.843], [9.456, 5.36, 5.045], [0.746, 7.173, 12.183], [3.315, 7.041, 8.346], [1.212, 8.305, 13.268], [6.178, 0.209, 11.512], [8.207, 6.273, 7.192], [3.06, 4.377, 6.1], [7.349, 2.369, 6.788], [6.373, 5.541, 18.595], [9.853, 5.179, 23.903], [6.356, 7.986, 23.958], [8.092, 8.203, 19.998], [1.106, 9.137, 23.527], [9.855, 10.429, 23.904], [8.103, 3.886, 23.532], [4.564, 9.664, 18.234], [1.105, 7.667, 22.137], [1.103, 5.143, 21.945], [2.853, 5.179, 23.899], [2.836, 0.421, 16.257], [2.403, 6.891, 16.176], [2.855, 1.303, 22.429], [1.116, 9.654, 18.243], [8.106, 9.136, 23.532], [6.351, 2.736, 23.959], [6.354, 1.3, 22.434], [1.104, 3.887, 23.527], [8.102, 2.416, 22.145], [6.345, 1.542, 20.285], [2.855, 6.553, 22.429], [8.11, 2.941, 19.823], [4.613, 10.392, 21.946], [8.094, 6.858, 18.525], [2.855, 7.989, 23.954], [4.61, 5.143, 21.947], [4.605, 3.887, 23.529], [2.853, 1.846, 20.267], [2.88, 6.828, 20.187], [1.067, 8.295, 19.908], [8.105, 7.666, 22.143], [8.106, 4.302, 18.27], [4.612, 1.648, 18.341], [8.104, 5.14, 21.949], [2.827, 5.945, 18.351], [9.82, 5.577, 18.599], [2.844, 0.339, 18.659], [4.607, 7.667, 22.141], [9.852, 1.301, 22.432], [4.257, 4.516, 18.732], [9.851, 1.545, 20.287], [9.889, 9.35, 20.093], [6.386, 4.013, 20.03], [8.104, 10.391, 21.949], [6.376, 0.267, 18.586], [6.354, 5.177, 23.906], [0.985, 7.023, 18.359], [6.276, 6.849, 20.322], [9.832, 4.022, 20.022], [1.103, 10.392, 21.945], [9.801, 0.27, 18.582], [9.858, 7.988, 23.955], [4.623, 8.265, 19.842], [4.608, 9.137, 23.53], [1.102, 2.416, 22.138], [0.99, 2.897, 19.876], [2.855, 9.401, 20.087], [8.098, 1.597, 18.354], [9.884, 6.87, 20.356], [6.356, 6.55, 22.433], [4.605, 2.418, 22.14], [9.854, 6.552, 22.431], [6.355, 10.427, 23.908], [2.856, 10.43, 23.898], [1.492, 4.478, 18.73], [2.852, 2.739, 23.953], [4.692, 7.036, 18.205], [4.714, 2.904, 19.873], [8.051, 8.543, 15.834], [9.855, 2.738, 23.956], [9.88, 5.636, 16.648], [8.068, 9.746, 16.26], [5.92, 7.668, 16.228], [6.422, 5.59, 16.627], [8.164, 4.366, 15.921], [7.904, 3.17, 14.045], [8.084, 9.594, 18.569], [0.188, 8.639, 14.374], [3.058, 6.999, 15.097], [7.44, 6.783, 12.971], [4.346, 5.462, 12.876], [2.656, 2.215, 14.807], [6.916, 10.334, 16.47], [2.567, 7.561, 14.013], [8.049, 7.625, 12.439], [6.284, 9.336, 20.093], [1.079, 1.636, 18.344], [8.659, 8.449, 11.912], [2.741, 1.329, 15.53], [10.38, 7.875, 16.34], [9.219, 10.309, 16.499]]}, "structure_after_r2SCAN": {"cell_angstrom": [10.5, 10.5, 29.0], "elements": "Si Si Si O O O O O Si O O O O O O O O O Si O Si O O O Si O O O O O Si O Si O O Si Si O Si Si Si O O O Si O O O Si O O Si O Si Si O O O O O O O O Si O O O Si Si O Si Si Hf O O Hf Hf O Hf O O O O O O Hf O Hf O Hf Hf O O Hf Hf O O O O Hf O O Hf O O O O Hf Hf Hf O Hf O O O O O Hf O O O O O Hf O Hf Hf O Hf O O O Hf O Hf O O O O O Hf O O O C Ca O Ca O O O C O Ca O O O C O O O C Ca O", "tags": "10100011001001011011010010101011010110001111011001101101000110010101100012212221222112122222121212221112112111221111212111212122111122222121112111111111111111111111", "positions_angstrom": [[4.681, 8.312, 11.042], [5.356, 6.507, 5.66], [5.554, 1.6, 8.976], [4.18, 5.397, 5.499], [1.628, 4.806, 5.427], [1.114, 8.47, 7.594], [4.865, 2.538, 10.094], [3.191, 2.909, 11.974], [8.049, 5.33, 5.872], [6.78, 2.412, 8.324], [3.449, 6.268, 14.877], [6.089, 2.103, 5.808], [2.906, 4.525, 7.723], [4.739, 0.795, 12.067], [0.042, 10.028, 5.795], [1.69, 3.19, 9.665], [4.24, 7.098, 11.921], [6.75, 5.894, 5.066], [2.778, 5.638, 8.911], [5.932, 9.102, 11.797], [1.043, 8.726, 6.002], [5.403, 7.929, 9.618], [2.514, 9.02, 5.442], [9.442, 9.755, 8.128], [0.721, 1.902, 9.295], [4.476, 9.098, 7.346], [1.533, 9.73, 12.41], [7.927, 3.803, 6.38], [3.421, 9.322, 10.61], [8.487, 1.21, 6.577], [9.157, 3.871, 10.428], [1.573, 0.798, 10.146], [0.017, 8.71, 8.752], [10.023, 4.909, 11.333], [3.513, 2.834, 5.786], [1.906, 9.853, 10.838], [7.318, 2.679, 12.585], [0.571, 7.324, 5.341], [4.574, 1.642, 6.159], [4.758, 7.742, 8.18], [4.651, 2.332, 11.68], [7.861, 3.485, 11.272], [6.101, 0.324, 9.82], [5.688, 3.214, 12.561], [0.358, 5.767, 5.78], [9.837, 2.449, 9.958], [0.789, 8.968, 10.098], [5.62, 6.753, 7.242], [9.351, 6.058, 8.306], [1.38, 5.996, 9.73], [8.835, 4.783, 9.143], [4.083, 9.208, 5.765], [3.614, 4.866, 10.105], [0.814, 5.876, 11.277], [9.804, 0.37, 6.999], [9.61, 7.403, 9.119], [4.896, 7.964, 5.041], [0.142, 5.61, 7.401], [4.504, 1.344, 7.764], [7.276, 1.077, 12.124], [1.921, 4.898, 11.978], [0.369, 1.413, 7.704], [4.37, 0.25, 5.341], [2.546, 3.875, 10.848], [9.456, 5.36, 5.045], [0.688, 7.213, 12.108], [3.315, 7.041, 8.346], [0.892, 8.436, 13.194], [6.129, 0.15, 11.459], [8.207, 6.273, 7.192], [3.06, 4.377, 6.1], [7.349, 2.369, 6.788], [5.489, 5.454, 18.248], [8.952, 5.086, 23.545], [5.456, 7.893, 23.6], [7.193, 8.136, 19.649], [0.206, 9.044, 23.169], [8.954, 10.336, 23.546], [7.203, 3.793, 23.174], [3.669, 9.581, 17.86], [0.204, 7.574, 21.779], [0.203, 5.049, 21.587], [1.953, 5.086, 23.54], [1.896, 0.51, 15.889], [1.558, 6.733, 15.928], [1.954, 1.21, 22.07], [0.233, 9.58, 17.875], [7.206, 9.043, 23.174], [5.451, 2.643, 23.601], [5.453, 1.207, 22.076], [0.204, 3.794, 23.169], [7.202, 2.322, 21.787], [5.454, 1.451, 19.924], [1.955, 6.46, 22.071], [7.225, 2.854, 19.473], [3.713, 10.299, 21.588], [7.177, 6.813, 18.164], [1.955, 7.896, 23.596], [3.71, 5.05, 21.589], [3.705, 3.794, 23.171], [1.959, 1.758, 19.902], [2.003, 6.755, 19.849], [0.188, 8.241, 19.577], [7.205, 7.573, 21.785], [7.26, 4.253, 17.958], [3.731, 1.573, 17.98], [7.203, 5.046, 21.59], [1.946, 5.851, 18.017], [8.966, 5.522, 18.296], [1.957, 0.261, 18.286], [3.707, 7.574, 21.782], [8.952, 1.208, 22.073], [3.36, 4.423, 18.392], [8.947, 1.458, 19.926], [9.003, 9.277, 19.728], [5.496, 3.92, 19.661], [7.204, 10.297, 21.591], [5.486, 0.185, 18.226], [5.454, 5.084, 23.548], [0.12, 6.965, 18.05], [5.38, 6.767, 19.972], [8.947, 3.936, 19.701], [0.203, 10.299, 21.587], [8.909, 0.195, 18.22], [8.957, 7.895, 23.597], [3.727, 8.181, 19.492], [3.708, 9.044, 23.171], [0.202, 2.323, 21.78], [0.092, 2.808, 19.534], [1.97, 9.342, 19.728], [7.196, 1.532, 17.976], [8.978, 6.801, 20.005], [5.456, 6.457, 22.074], [3.705, 2.324, 21.781], [8.954, 6.458, 22.072], [5.455, 10.334, 23.55], [1.956, 10.336, 23.539], [0.585, 4.412, 18.409], [1.952, 2.646, 23.595], [3.817, 6.949, 17.859], [3.824, 2.809, 19.524], [7.272, 8.421, 15.359], [8.955, 2.645, 23.598], [9.039, 5.656, 16.352], [7.231, 9.6, 15.857], [5.157, 7.639, 15.969], [5.584, 5.488, 16.285], [7.428, 4.332, 15.667], [7.943, 3.03, 13.955], [7.193, 9.533, 18.228], [-0.349, 8.672, 14.09], [2.378, 6.938, 14.985], [6.668, 6.025, 13.454], [4.245, 5.3, 12.994], [1.622, 2.496, 14.72], [6.052, 10.117, 16.096], [2.219, 7.923, 14.119], [7.419, 6.665, 12.814], [5.382, 9.26, 19.728], [0.169, 1.572, 17.987], [8.165, 7.264, 12.186], [1.746, 1.514, 15.306], [9.63, 7.871, 16.02], [8.351, 10.186, 16.146]]}, "run_times": ["melt and quench of 2 cells with the learned potential PET-MAD, 64 runs (164 atoms): 2,156 to 4,932 s each on 4 vCPUs (AMD EPYC, Intel Xeon).", "r²SCAN relaxation, 125 runs (164 atoms): 141 to 1,114 s each on 16 vCPUs (AMD EPYC, Intel Xeon).", "HSE06 single point, 4 runs (164 atoms): 451 to 696 s each on 16 vCPUs (AMD EPYC)."]}